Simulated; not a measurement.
{"formula": "BaCO3", "space_group": "P2_1/m", "property": "lattice thermal conductivity", "of": {"temperature_K": 600}, "method": {"name": "the phonons' Boltzmann equation with three-phonon, four-phonon and isotope scattering, and wave-like tunnelling between branches, on forces from r²SCAN", "program": "The DFT code, phono3py 4.13 and FourPhonon 1.3, with our own scripts for the force constants", "known_error": "In our tests near 300 K, some in PBEsol, crystals that were too anharmonic for this method or had imaginary modes came out at 0.3 to 4 times the measured value."}, "notes": ["The crystal is taken as perfectly ordered, and any mixing of its elements on one kind of site, as in a solid solution, would usually lower the conductivity, and greatly if their masses differ widely.", "An element's sites are numbered in the order in which the structure lists them.", "Wavevectors q are in the reciprocal axes of the conventional cell.", "The remaining notes are on the crystal's structure and ground state.", "The gap in r²SCAN is typically 20 to 30% too narrow, by our tests."], "caution": "Some of these results are doubtful; see the notes after them.", "structure": {"cell": {"a": 4.553, "b": 5.297, "c": 6.903, "beta": 109.53}, "sites": [["Ba", "2e", 0.1661, 0.25, 0.2704], ["C", "2e", 0.2435, 0.25, 0.7425], ["O", "2e", 0.0791, 0.25, 0.8629], ["O", "4f", 0.3177, 0.0395, 0.6778]], "relaxed_in": "r²SCAN", "starting_structure": "a calculated one from the Alexandria database"}, "values": {"conductivity_W_per_m_K": null}, "ground_state": {"method": "r²SCAN", "program": "dft", "energy_above_hull_meV_per_atom": 15, "magnetic_order": "none"}, "notes_on_the_results": {"notes": ["The conductivity isn't settled, since the calculation gives its phonons a mean width of 19.8% of their frequencies, counting none as over 100%, which is too wide for the method, whose limit is 8%. That width may be the method's error, since the crystal has stiff bonds, with phonons up to 1514 cm⁻¹, and where such bonds swing, as in a molecular ion, this method can overstate four-phonon scattering. Without four-phonon scattering, whose calculated rates are unsure once they are so high, the mean width would be 3.8%. The fitted force constants give no imaginary phonon.", "The solution itself came to 1.04 W/(m K), as a mean over directions. That and the figures below may be far off, and count as no values. In our tests, crystals that were too anharmonic mostly came out at 0.4 to 0.9 times their measured conductivities, but CuI at 4 times. The force constants were fitted to the forces in 142 randomly displaced supercells, with Born charges found by perturbation theory with r²SCAN.", "By direction, the solution came to 1.08 W/(m K) along a, 1.19 along b and 1.03 along c, and its principal values are 0.68, 1.19 and 1.24. The lowest lies 32° from the normal to a and b.", "The heat capacity is 2.22 MJ/(m³ K). In displacements as large as classical thermal motion's, the cubic forces are 19% of the harmonic ones. The strongest bonds set that figure, which says little of a loosely held atom. Over all the modes, most of which carry little heat, the phonons' widths are on average 19.8% of their frequencies, and would be 3.8% without four-phonon scattering. Four-phonon collisions make 39% of the scattering of those that carry the heat.", "Half of the heat is carried by phonons below 46 cm⁻¹, and nine tenths below 105, in a spectrum that reaches 1514 and whose widest gap runs from 280 to 684. Half is carried by free paths of over 4.9 nm, in modes that hold 1.00% of the heat capacity. Half is carried by phonons that are faster than 2.4 km/s, and half by those that live longer than 1.9 ps. These medians follow whichever modes still carry the heat, so more scattering can raise them.", "By frequency, in steps of 20 cm⁻¹ from zero, the shares of the heat are 12, 29, 23, 16, 10, 4, 1, 1 and 1%, with 4% above 180. By branch, counted from the lowest at each wavevector, the first 6 carry 23, 25, 28, 7, 7 and 2%, and the other 24 together 6%.", "These are the 8 modes with the largest shares of the heat on this mesh of 1,001 wavevectors, each with its number of equivalent wavevectors, its frequency, speed and lifetime, and their joint share: branch 3 at q = (1/13, 0, −1/13), ×2, 29 cm⁻¹, 4.9 km/s, 12 ps, 3.9%; branch 3 at q = (0, 1/11, 0), ×2, 31 cm⁻¹, 5.2 km/s, 8.5 ps, 3.0%; branch 3 at q = (1/13, 0, 6/91), ×2, 26 cm⁻¹, 3.9 km/s, 11 ps, 2.7%; branch 3 at q = (1/13, 1/11, −1/13), ×4, 43 cm⁻¹, 5.1 km/s, 3.8 ps, 2.3%; branch 2 at q = (1/13, 0, 6/91), ×2, 18 cm⁻¹, 3.3 km/s, 11 ps, 2.0%; branch 3 at q = (0, 1/11, 1/7), ×4, 40 cm⁻¹, 4.5 km/s, 3.6 ps, 1.9%; branch 3 at q = (1/13, 1/11, 6/91), ×4, 42 cm⁻¹, 4.7 km/s, 3.1 ps, 1.7%; branch 1 at q = (0, 0, 1/7), ×2, 12 cm⁻¹, 1.5 km/s, 46 ps, 1.6%. The modes nearest Γ also stand for the longer waves that the mesh misses, so their shares, and those of the lowest frequencies, depend on the mesh. The four-phonon rates are sampled at random, so the lifetime and share of a mode that is scattered mostly that way can be far off.", "It would be 69% higher without four-phonon scattering, the same with one isotope of each element, and the same by relaxation times. Tunnelling between modes gives 36% of it, or 0.37 W/(m K), which is left out of the shares of the heat above. Our own correction for the longest sound waves, which phono3py's mesh samples poorly, gives 8% of the conductivity. In grains of 100 nm, whose walls scatter every phonon, it is 0.96 W/(m K), or 92% as much. That includes 0.37 W/(m K) of tunnelling, which was calculated again with the walls' scattering added to the modes' widths. Of the heat in those grains, tunnelling aside, half is carried below 51 cm⁻¹ and nine tenths below 108, and the lowest three branches carry 74%. With tunnelling, the conductivity within such a grain is 0.98 W/(m K) along a, 1.12 along b and 0.94 along c. Tunnelling isn't calculated again for the mean values without four-phonon scattering and with one isotope of each element, but is held at 0.37 W/(m K).", "By the fitted force constants, the lowest optical mode at Γ is 62 cm⁻¹, moving the atoms mostly along a, with 77% of its kinetic energy on Ba and 18% on O (10% on O1); and the lowest mode of the waves that double the cell, at q = (0, 0, 1/2), is 26 cm⁻¹, moving the atoms mostly along a, with 73% of its kinetic energy on Ba and 21% on O (16% on O2). Under 40 cm⁻¹ the fit can be off by tens of cm⁻¹, and can hide a weak instability. A mode can be low because its atoms are heavy, so these shares needn't show which atom is held most loosely.", "At 600 K its phonons are strongly damped. Heat then also shifts their frequencies, which is left out, and can change the value by a third or more. The widths and the four-phonon share may be too high, and the conductivity too low, since the crystal has stiff bonds, with phonons up to 1514 cm⁻¹, and where such bonds swing, as in a molecular ion, this method can overstate four-phonon scattering.", "A separate calculation of its harmonic spectrum, by frozen waves, found no imaginary mode at its own wavevectors.", "The remaining notes are on the crystal's structure and ground state.", "The crystal lies 15 meV per atom above another structure of this formula, a measured one (COD 9013804) in space group Pnma."]}, "run_times": {"this_property": ["Drawing of randomly displaced supercells: 2 s on 4 vCPUs (AMD EPYC).", "r²SCAN single point, 118 runs: from 9 s (30 atoms, 6 k-points) to 31 s (50 atoms, 6 k-points) on 4 vCPUs (Intel Xeon), summing to 41 min.", "r²SCAN single point, 28 runs (50 atoms): from 6 s to 16 s (both of those: 2×2×2 k-mesh) on 16 vCPUs, summing to 5.0 min.", "r²SCAN DFPT permittivity and Born charges with their ground state (10 atoms, 60 k-points, further k-points of its own for the field's response): 9 s on 16 vCPUs (Intel Xeon).", "phono3py and FourPhonon, phonon Boltzmann transport with three-phonon scattering and randomly sampled four-phonon processes, after a fit of force constants to given forces (10 atoms, 1,001 three-phonon q-points): 5.0 min on 16 vCPUs (AMD EPYC).", "Together these used 5.4 vCPU-hours."]}}